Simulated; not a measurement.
{"defect": "interstitial O", "place": "0.6 Å into the Si from interface 1, the upper (001) face of Si under HfO₂", "stack": "HfO₂ on Si(001)", "series": ["interstitial O in a stack of HfO₂ on Si(001), by its depth at interface 1, the upper (001) face of Si under HfO₂"], "model": "The clean cell has 237 atoms and is 10.9 × 10.9 Å in the plane. It repeats 17 Å of Si and 14 Å of amorphous HfO₂, with no vacuum. The cell is a periodic stack of 17 Å of Si(001), at its own r²SCAN lattice in the plane, and 14 Å of amorphous HfO₂, of about 10.0 g/cm³. The channel's two faces have 24 Si–O and 4 Si–H bonds, and 2 Si–Si between their own atoms. The film has just enough oxygen to close every shell. The learned potentials NEP89 and PET-MAD melted the film and cooled it over about 160 ps, with restraints that kept the faces' chosen bonds, the layers and a small dipole, and kept it from crystallising. It was chosen from several such quenches for a clean gap and a weak field in the channel, in r²SCAN. r²SCAN made and undid 24 defects in it, to let it settle, and relaxed its atoms and its period. A real interface has many local structures, and this is only one model.", "method": "Plane-wave PAW DFT in our DFT code, with waves that fade out about a cutoff of 510 eV and end at 561, the one k-point (¼, ¼, ¼) and 0.01 eV of Gaussian smearing. The meta-GGA r²SCAN and the screened hybrid HSE06 each relaxed all the atoms, at a fixed lattice. The learned potential PET-MAD, which knows no charge, relaxed 124 starts near this site and proposed 20 forms. Rough neutral single points, and then the relaxed states' orbitals, suggested which charges could be stable with the Fermi level between about -1.6 and 2.7 eV on HSE06's scale below. No charge past ±4 was tried, nor past ±2 in a cell that differs from the clean one only by an O atom or an added H. r²SCAN relaxed the likeliest forms, and some that were built by rule, with the charge +1, 0, −1 or −2. In each charge that it held, it also relaxed any new form among the lowest two that another learned potential found from those forms and 32 or more distortions. That search had two rounds, whose starts and forms are counted together, repeats included. The second had more and other distortions, and handed up to twice as many forms to r²SCAN. In the end each charge's Gaussian was moved across the layers from the defect's centre, by its fitted dipole over that charge and by 4 Å at most. The dipole was fitted again there, and that correction is the one used unless it gave a lower energy. The forms were then ranked again. HSE06 relaxed the lowest of them and further starts, with the charge +1, 0, −1 or −2. Each charge's lowest state was then solved again, in every functional, with a free spin and a search for lower electronic states. A charge counts only if it stays at the defect. Its periodic images are removed by this study's own solution of Komsa and Pasquarello's model, with a Gaussian charge and a fitted dipole between layers of calculated permittivity, lined up at the far atoms. As a check, HSE06 relaxed each state again in a cell of twice the area, without that search. A layer's band edges are calculated apart, in the same functional on a k-mesh, and lined up by the potential at its inner atoms. They are the bulk material's, and lack a thin layer's confinement, though a monolayer's are those of the lone sheet. A crystal's have r²SCAN's shift from spin–orbit coupling, which nothing else has, and a glass's lie in the tails of its bands. No energy has vibrations or temperature.", "known_errors": "Against 10 measured levels of dangling bonds at Si and SiC under SiO₂, HSE06 was 0.58 eV off on average (28% of the gap). That failed our check, as it did no better between like cases than predicting no change. On Si its +1/0 levels were on average 0.31 eV too low (28%), and its 0/−1 levels 0.13 eV too high (12%). Against 46 measured levels of main-group defects in bulk crystals, placed in the middle of such stacks' channels, HSE06 gave a value for 43, and was 0.13 eV off on average (7% of the gap). That missed our marks, but beat predicting no change between like cases. Against 24 measured levels of transition metals placed likewise, HSE06 was 0.18 eV off on average (13% of the gap). That passed our check. Against 9 measured levels in insulators, which are less surely assigned, HSE06 gave a value for 7, and was 0.54 eV off on average (8% of the insulator's calculated gap), mostly too low. That missed our marks, but beat predicting no change between like cases. Against 36 measured valence offsets at insulators, HSE06 was 0.73 eV off on average (36% of their size), mostly too low. That missed our marks, but beat predicting no change between like cases. HSE06's isotropic hyperfine couplings were a median of 22% from 9 measured ones. That missed our marks, but beat predicting no change between like cases. This stack's HSE06 barrier for holes from Si into amorphous HfO₂, as a mean over its interfaces, is 0.20 eV (8%) under the median of 6 laboratories' measurements, which span 0.6 eV. This stack's HSE06 barrier for electrons from the valence edge of Si into amorphous HfO₂, as a mean over its interfaces, is 0.07 eV (2%) under one laboratory's measurement. A 4×4 k-mesh moved r²SCAN's formation energies of seven defects by up to 0.03 eV (about 1%) in a stack on Si that is 12 Å wide, and a Si vacancy's by 0.18 eV (about 5%) in one of 11 Å. The search for forms had one round unless the method says two, and it can miss a lower one, above all in a glass. After one round, a harder search put some charge over 0.1 eV lower in r²SCAN in 18 of 70 random defects, by 0.55 eV on average (19% of those formation energies) and up to 1.3. After two, a third round did so in 8 of 50 others, by 0.47 eV on average (23% of those formation energies) and up to 1.0. A state with fewer than two unpaired electrons had our DFT code's light search for lower electronic states, and its standard one lowered none of 180 such states. In 139 defects, VASP's r²SCAN levels on the same structures differed by 0.02 eV on average (0.8% of the first layer's HSE06 gap).", "notes": ["The energies and levels of such a charge include that rearrangement.", "In HSE06's charge −2 the stack has rebonded well beyond the defect, and an atom over 5 Å away has moved by over 1 Å. Its energy and levels include that rearrangement.", "In HSE06's charge −1 the defect's rebonding has left Si90 short of a bond, about 5 Å away and 1.7 Å into the Si from interface 1, the upper (001) face of Si under HfO₂. In charge −1 an unpaired electron is centred there. A carrier on such an atom counts as staying at the defect, but the place given doesn't follow it there.", "In HSE06's charge 0 the added atom has displaced one of the stack's own, which leaves O105 as the interstitial. The place given is that one's, but the near atoms are centred on the added atom.", "A cell of twice the area moves HSE06's energy of charge 0 by +0.16 eV, so the values aren't converged to better than that.", "In HSE06's charge −2 the atoms that have moved or rebonded reach nearly or right across the cell, so that form may need its own periodic images. ", "The defect may have further levels in its own layer's wider gap, since a charge whose orbital lies in the bands of Si can't be kept on it here.", "In charge −1 it lies 0.6 Å into the amorphous HfO₂ from interface 1, the upper (001) face of Si under HfO₂.", "In charge −2 it lies 0.5 Å into the amorphous HfO₂ from interface 1, the upper (001) face of Si under HfO₂.", "At a level outside the gap of Si, one of the two charges would in time give its carrier to those bands. It stays at the defect here, since this thin cell's gap is wider or its own atoms hold it."], "conventions": "Edges, levels and orbitals count from each functional's own valence edge of Si, where that layer comes nearest to the defect. A formation energy has the Fermi level there, and exchanges atoms with O₂ molecules. Atoms keep their numbers in the clean stack. The near atoms' places count from the defect's centre, with z across the layers. Each is at its periodic image nearest that, so a bond may cross the cell's edge. An IAO charge is an atom's charge in our DFT code's intrinsic atomic orbitals. A distortion includes any shift of whole layers against each other, which so small a cell can exaggerate.", "band_edges_eV": {"HSE06": {"Si": {"valence": 0.0, "conduction": 1.13}, "amorphous HfO₂": {"valence": -2.19, "conduction": 3.37}}, "HISS": {"Si": {"valence": 0.0, "conduction": 1.41}, "amorphous HfO₂": {"valence": -2.51, "conduction": 3.85}}, "TASK": {"Si": {"valence": 0.0, "conduction": 1.0}, "amorphous HfO₂": {"valence": -1.92, "conduction": 3.4}}, "r²SCAN": {"Si": {"valence": 0.0, "conduction": 0.76}, "amorphous HfO₂": {"valence": -1.68, "conduction": 2.77}}, "G₀W₀ from HSE06, in the bulk crystal, on HSE06's scale, with no like correction to the defect's levels": {"known_error": "G₀W₀'s edges aren't shown to be better than the hybrids'.", "Si": {"valence": -0.55, "conduction": 0.86}}}, "lowest held charges as the Fermi level rises through the gap of Si": {"HSE06": ["0"], "HISS": ["0"], "TASK": ["0"], "r²SCAN": ["0"]}, "charge_transition_levels": [{"charges": "0/−1", "against Si": {"over the conduction edge": ["HSE06", "HISS", "TASK", "r²SCAN"]}, "in_HSE06": {"both_charges_can_be_the_lowest": false, "mass_weighted_distortion_angstrom_root_u": 14.4, "note": "The two charges differ in their bonds, so the distortion and any relaxation energy include that rebonding, which may have a barrier.", "from the edges of Si, eV": {"under_conduction": -2.79}, "from the edges of amorphous HfO₂, eV": {"over_valence": 6.1, "under_conduction": -0.55}, "at the fixed atoms of charge −1": {"vertical_level_eV": 0.58, "relaxation_energy_eV": 3.34}, "eV in a cell of twice the area": 3.89}}, {"charges": "0/−2", "eV": {"HSE06": 1.74, "TASK": 1.51, "r²SCAN": 1.38}, "against Si": {"over the conduction edge": ["HSE06", "HISS", "TASK", "r²SCAN"]}, "in_HSE06": {"both_charges_can_be_the_lowest": true, "mass_weighted_distortion_angstrom_root_u": 28.9, "note": "The two charges differ in their bonds, so the distortion and any relaxation energy include that rebonding, which may have a barrier.", "from the edges of Si, eV": {"over_valence": 1.74, "under_conduction": -0.61}, "from the edges of amorphous HfO₂, eV": {"over_valence": 3.93, "under_conduction": 1.63}}}, {"charges": "−1/−2", "against Si": {"under the valence edge": ["HSE06", "HISS", "TASK", "r²SCAN"]}, "in_HSE06": {"both_charges_can_be_the_lowest": false, "mass_weighted_distortion_angstrom_root_u": 28.4, "note": "The two charges differ in their bonds, so the distortion and any relaxation energy include that rebonding, which may have a barrier.", "from the edges of Si, eV": {"under_conduction": 1.56}, "from the edges of amorphous HfO₂, eV": {"over_valence": 1.75, "under_conduction": 3.8}, "at the fixed atoms of charge −1": {"vertical_level_eV": 1.47, "relaxation_energy_eV": 1.9}}}], "to_add_to_HSE06's_formation_energies_eV": {"with O from amorphous HfO₂ that is in equilibrium with the element Hf": 5.2}, "charges_tried_and_not_held": {"HSE06": {"+1": "a hole lay in the stack's own filled states, wholly or in part"}, "r²SCAN": {"+1": "a hole lay in the stack's own filled states, wholly or in part"}}, "agreement_of_the_functionals": {"formation_energies_of_one_sign": "3 of 3"}, "run_times": ["r²SCAN relaxation in our DFT code (237 atoms): 120 s on 16 vCPUs (AMD EPYC).", "search of the defect's forms with the learned potential PET-MAD, 2 runs (238 atoms): 1,036 to 1,055 s each on 16 vCPUs (AMD EPYC).", "r²SCAN single point with a search for lower states in our DFT code (237 atoms): 243 s on 16 vCPUs (AMD EPYC).", "r²SCAN rough single points on the proposed forms in our DFT code, 4 runs (238 atoms): 105 to 216 s each on 16 vCPUs (AMD EPYC 9755, Intel Xeon 6975P-C).", "r²SCAN relaxation in our DFT code, 22 runs (237 to 238 atoms): 13 to 28 s each on one H100.", "relaxations with a learned potential, and not DFT, 4 runs (238 atoms): 4 to 19 s each on one shared H100.", "r²SCAN single point with a search for lower states in our DFT code, 4 runs (238 atoms): 15 to 29 s each on one H100.", "HSE06 relaxation in our DFT code (237 atoms): 712 s on 16 vCPUs (AMD EPYC).", "HSE06 single point with a search for lower states in our DFT code (237 atoms): 1,194 s on 32 vCPUs (AMD EPYC).", "HSE06 relaxation in our DFT code, 7 runs (238 to 475 atoms): 21 to 119 s each on one H100.", "HSE06 single point with a search for lower states in our DFT code, 5 runs (238 atoms): 56 to 98 s each on one H100.", "HISS single point with a search for lower states in our DFT code, 3 runs (238 atoms): 70 to 79 s each on one H100.", "HISS single point with a search for lower states in our DFT code (237 atoms): 1,365 s on 32 vCPUs (AMD EPYC).", "TASK single point with a search for lower states in our DFT code, 3 runs (238 atoms): 16 to 17 s each on one H100.", "TASK single point with a search for lower states in our DFT code (237 atoms): 240 s on 16 vCPUs (AMD EPYC).", "HSE06 relaxation in our DFT code (474 atoms): 61 s on one H200."]}